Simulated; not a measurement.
{"formula": "Mn5(HAsO4)2(AsO4)2·4H2O", "space_group": "C2/c", "property": "relaxed structure and formation energy", "method": {"name": "r²SCAN+U (U = 1.7 eV on Mn)", "program": "dft", "known_error": "On oxides and halides with a U in our tests, it missed measured formation enthalpies by 0.03 eV per atom and volumes by 1% on average. Its competing phases and elements may have used any of our builds. Put on one zero, their energies agreed within 0.13 meV per atom in nine of ten, but about one magnetic run in fifty ended in another state."}, "notes": ["A learned potential took the relaxation's first steps, and DFT finished it. No distortion of lower symmetry was looked for, except any that an order of spins or orbitals brings, so the crystal may be unstable against one.", "The hull is built from a list of measured and predicted phases of these elements, in the same method. Most of those were relaxed by a learned potential and then loosely by DFT, which in a few left the potential's cell as it was.", "The energies of the metals with a U, and of O₂, F₂ and Cl₂, each have a shift that is fitted to measured formation enthalpies.", "The formation energy leaves out zero-point energy, which matters with so much hydrogen.", "A label such as Mn1 counts that element's sites, in the structure's order.", "Our list of phases has no other structure of this formula, so none was compared.", "In our tests on oxides of divalent Mn or Ni, the gap in r²SCAN with a U was mostly too narrow, by up to 1.8 eV.", "r²SCAN+U can choose the wrong magnetic order, or give one to a crystal that really has none."], "caution": "Some of these results are doubtful; see the notes after them.", "structure": {"cell": {"a": 18.051, "b": 9.311, "c": 9.824, "beta": 96.2}, "sites": [["Mn", "4e", 0, 0.1035, 0.25], ["Mn", "8f", 0.174, 0.0296, 0.862], ["Mn", "8f", 0.1842, 0.4145, 0.8139], ["H", "8f", 0.0201, 0.2928, 0.0155], ["H", "8f", 0.0374, 0.4518, 0.8567], ["H", "8f", 0.0658, 0.4113, 0.2757], ["H", "8f", 0.2075, 0.3721, 0.525], ["H", "8f", 0.2339, 0.1499, 0.5829], ["As", "8f", 0.0838, 0.1835, 0.5876], ["As", "8f", 0.1595, 0.2614, 0.1251], ["O", "8f", 0.0107, 0.3038, 0.5765], ["O", "8f", 0.0685, 0.2712, 0.1569], ["O", "8f", 0.076, 0.0649, 0.713], ["O", "8f", 0.08, 0.4876, 0.3428], ["O", "8f", 0.0841, 0.1043, 0.4337], ["O", "8f", 0.1639, 0.2381, 0.9541], ["O", "8f", 0.1629, 0.2753, 0.6344], ["O", "8f", 0.2017, 0.1213, 0.2102], ["O", "8f", 0.2061, 0.4114, 0.177], ["O", "8f", 0.2435, 0.4227, 0.4721]], "relaxed_in": "r²SCAN+U (U = 1.7 eV on Mn)", "before_relaxation": {"source": "a calculated one from the Materials Project", "space_group": "C2/c", "cell": {"a": 18.439, "b": 9.449, "c": 9.953, "beta": 96.2}, "sites": [["Mn", "4e", 0, 0.1047, 0.25], ["Mn", "8f", 0.1743, 0.0285, 0.8629], ["Mn", "8f", 0.1864, 0.4126, 0.8141], ["H", "8f", 0.0192, 0.2902, 0.0142], ["H", "8f", 0.0419, 0.442, 0.847], ["H", "8f", 0.0697, 0.4145, 0.2761], ["H", "8f", 0.2069, 0.3739, 0.5252], ["H", "8f", 0.2357, 0.1472, 0.5845], ["As", "8f", 0.0848, 0.1814, 0.588], ["As", "8f", 0.1595, 0.2618, 0.1255], ["O", "8f", 0.0107, 0.3002, 0.5781], ["O", "8f", 0.0687, 0.2733, 0.1579], ["O", "8f", 0.077, 0.0615, 0.7135], ["O", "8f", 0.0831, 0.4934, 0.341], ["O", "8f", 0.0848, 0.1039, 0.4322], ["O", "8f", 0.1645, 0.2369, 0.9537], ["O", "8f", 0.1641, 0.2734, 0.6343], ["O", "8f", 0.2017, 0.1211, 0.2114], ["O", "8f", 0.207, 0.4114, 0.178], ["O", "8f", 0.2425, 0.4246, 0.4722]]}}, "values": {"formation_energy_eV_per_atom": -1.536, "energy_above_hull_meV_per_atom": 0, "band_gap_eV": 2.64, "gap_is_direct": false, "least_direct_gap_eV": 2.66, "density_g_per_cm3": 3.66, "volume_Å3_per_atom": 10.52, "magnetic_order": "ferrimagnetic", "kind_of_order_is_decided_in_this_method": true, "net_moment_μB_per_formula_unit": 5.0, "dimensions_of_bonding": 3, "is_polar": false, "nearest_neighbours_Å": {"H–O": 0.97, "As–O": 1.67, "Mn–O": 2.12}, "neighbours": {"Mn1 and Mn2": "6 O at 2.14 to 2.31 Å", "Mn3": "6 O at 2.12 to 2.35 Å [MnO₆ octahedron, uneven bonds, angles 78 to 106°]", "H1 and H4": "1 O at 0.99 to 1.01 Å, facing 1 O at 1.57 to 1.67 Å (O–H···O 168 to 178°)", "H2, H3 and H5": "1 O at 0.97 to 0.98 Å, facing 1 O at 1.75 to 1.84 Å (O–H···O 157 to 163°)", "As1 and As2": "4 O at 1.67 to 1.73 Å [AsO₄ tetrahedron, angles 106 to 113°]", "O1": "1 H at 1.01 Å and 1 As at 1.73 Å", "O2 and O7": "1 H at 1.57 to 1.67 Å (bonded to another atom), 1 As at 1.68 to 1.71 Å and 1 Mn at 2.19 to 2.25 Å (As–O–Mn 126 to 128°)", "O3, O5, O6, O8 and O9": "1 As at 1.67 to 1.70 Å and 2 Mn at 2.12 to 2.30 Å", "O4": "2 H at 0.97 and 0.98 Å (111° apart) and 1 Mn at 2.14 Å", "O10": "2 H at 0.98 and 0.99 Å (107° apart) and 2 Mn at 2.31 and 2.35 Å (Mn–O–Mn 114°)"}, "shortest_distances_of_other_pairs_Å": {"Mn–Mn": 3.41}, "lowest_mixture_of_other_formulas": [{"formula": "MnHAsO4·H2O", "space_group": "P2_1", "share_of_atoms": 0.769, "formation_energy_eV_per_atom": -1.464, "structure_is_from": "the Materials Project"}, {"formula": "Mn2(AsO4)(OH)", "space_group": "Pnnm", "share_of_atoms": 0.231, "formation_energy_eV_per_atom": -1.751, "structure_is_from": "the Materials Project"}], "energy_above_that_mixture_meV_per_atom": -6}, "measured": ["Measured: density 3.72 g/cm³ (villyaellenite, calculated from X-ray cell)."], "notes_on_the_results": {"notes": ["Through its 6 O, Mn1 shares edges with 2 Mn, and corners with 6 As. Through its 6 O, Mn2 shares edges with 2 Mn, and corners with 2 Mn (Mn–O–Mn 112 to 114°) and 5 As. Through its 6 O, Mn3 shares an edge with 1 Mn, and corners with 2 Mn (Mn–O–Mn 112 to 114°) and 4 As. Through its 4 O, As1 shares corners with 5 Mn. Through its 4 O, As2 shares corners with 7 Mn.", "The formation energy is relative to Mn's fitted energy, H₂ molecules, black As (not its usual form) and O₂'s fitted energy.", "The relaxed crystal is itself among the listed phases, one from the Materials Project, and the Materials Project or the COD lists a sample in its space group.", "In rougher runs, whose k-points may differ, another magnetic order lies only 1.9 meV per Mn above the one that is given, and has a gap in r²SCAN+U that is about 0.4 eV narrower.", "Occupations of the d shells' natural orbitals, out of 1 for each spin, with U = 1.7 eV on Mn: Mn1, majority 1.00 × 3, 0.99 × 2 and minority 0.08, 0.07, 0.02 × 3; Mn2, majority 1.00 × 3, 0.99 × 2 and minority 0.08, 0.07, 0.03, 0.02 × 2; Mn3, majority 1.00 × 3, 0.99 × 2 and minority 0.09, 0.07, 0.02 × 3.", "The band gap is indirect, from the zone-boundary point k = (1, 0, 0) to Γ. Both edges of the gap belong to the majority spin. The least direct gap within one spin lies at Γ. Here k is in the reciprocal axes of the conventional cell."]}, "run_times": {"relaxation_and_ground_state": ["The learned potential PET-OMat, first guess at the structure, which DFT may not use (78 atoms): 31 s on 4 vCPUs (AMD EPYC).", "r²SCAN+U single point, 84 runs (spin-polarised): from 15 s to 2.5 min (both of those: 78 atoms, 18 k-points, light settings) on 16 vCPUs, summing to 61 min.", "r²SCAN+U relaxation (78 atoms, 18 k-points, spin-polarised, 6 steps): 66 s on 16 vCPUs (Intel Xeon).", "r²SCAN+U single point with band energies, 2 runs (78 atoms, 48 k-points, spin-polarised): 61 s (bands at 32 k-points) and 2.5 min (bands at 50 k-points) on 16 vCPUs.", "Together these used 18 vCPU-hours."]}}